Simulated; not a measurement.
{"material": "amorphous Nd₀.₉Al₀.₁O₁.₅ on GaN", "family": "amorphous insulators on GaN and silicon carbide", "design": {"channel": "GaN", "host": "Nd", "guest": "Al", "share": 0.1, "nitrogen": 0}, "what": "one cell of amorphous Nd₀.₉Al₀.₁O₁.₅", "formula": "Al4Nd34O57", "method": "Quenched from the melt with the learned potential PET-MAD, which also gave the vibrations, and relaxed with its cell in r²SCAN (our DFT code). The gap with vibrations is from one snapshot, so its difference from the gap at rest is noisy. A gap is at Γ. It passes over one filled level for every 20 anions, and up to as many empty ones that are spread over fewer than ten atoms. The optical permittivity is from r²SCAN in VASP.", "check_against_measurements": {"summary": "Barriers for holes were compared with 18 photoemission values from three groups, mostly of simple oxides on GaN. A change of insulator within one group's values was 0.63 eV off, against 1.03 eV for predicting no change, but among the metal oxides alone it was hardly better than predicting no change. Barriers for electrons failed the same check (1.6 eV off, no better than no change), and oxynitrides, the interface's own dipole and the other properties are unchecked.", "properties": {"barrier for holes": {"bar": "missed, with an error in a change of 0.63 eV, where 0.5 was allowed and predicting no change gives 1.03", "least_change_taken_as_resolved": "0.65 eV"}}, "failed": {"barrier for electrons": "an error in a change of 1.63 eV, against a bar of 0.50 and 1.60 for predicting no change"}}, "known_limit": "Against 12 measured cases on GaN and SiC, ten of this method's conduction edges were within about 0.8 eV, as often high as low. MgO's was about 3 eV too low, and that of an oxide of Al and Ti 1.5 eV too high. So a change in the barrier for electrons between insulators was no better than predicting none. Where our DFT code holds a lanthanide's 4f shell in the core, it uses pslibrary's PAW files with an added f projector. That projector was set by agreement with VASP, so a repeat in VASP isn't wholly independent.", "caveats": ["The learned potential treated Nd as La. DFT has Nd with its 4f shell in the core, so the edges leave out any 4f levels.", "By our own rule, a cell is partly crystallised if its cations' strongest Bragg peak is over half a perfect crystal's. Glassy ones have 0.15 to 0.4 of it, and some lie between.", "The hybrid's gaps of these glasses can miss those of real films by about 2 eV either way. Silica's is 9.9 eV against a measured 8.9 (Afanas'ev and Stesmans, 2000), and MgO's barriers on GaN are 2.3 eV for holes and 0.1 for electrons, against a measured 1.2 and 2.8 (Supardan and colleagues, 2019)."], "quench_ps": 13.8, "partly_crystallised": false, "density_g_cm3": 6.419, "optical_permittivity_zz": 4.056, "gap_ev": {"r2scan": 3.751, "hse06": 4.68, "dielectric_dependent_pbe0": 5.383, "dielectric_dependent_pbe0_with_vibrations": 5.224}, "cations": {"Al": {"anions_around": 4.0, "median_bond_angstrom": 1.77}, "Nd": {"anions_around": 6.471, "median_bond_angstrom": 2.42}}, "largest_force_left_ev_angstrom": 0.021, "structure_from_learned_potential": {"lattice_angstrom": [[11.704, 0.0, 0.0], [0.0, 11.704, 0.0], [0.0, 0.0, 11.704]], "sites_fractional": [["O", 0.9255, 0.3202, 0.7706], ["Al", 0.1565, 0.5958, 0.0571], ["Nd", 0.8287, 0.6299, 0.6355], ["O", 0.17, 0.6882, 0.4392], ["Nd", 0.7432, 0.96, 0.6505], ["Nd", 0.0697, 0.8607, 0.5216], ["O", 0.4075, 0.3167, 0.4264], ["O", 0.8214, 0.7985, 0.7537], ["Nd", 0.2364, 0.3059, 0.9636], ["O", 0.38, 0.6903, 0.5898], ["Nd", 0.5543, 0.1539, 0.4154], ["Nd", 0.5543, 0.4582, 0.8578], ["Nd", 0.4428, 0.1441, 0.1276], ["O", 0.0943, 0.6616, 0.1811], ["O", 0.5491, 0.3246, 0.7188], ["Nd", 0.4354, 0.8956, 0.6055], ["O", 0.1034, 0.7792, 0.6892], ["Nd", 0.7498, 0.328, 0.6685], ["Nd", 0.699, 0.6282, 0.1551], ["O", 0.8275, 0.4663, 0.1009], ["O", 0.2369, 0.5009, 0.5891], ["O", 0.1297, 0.6812, 0.9361], ["O", 0.8246, 0.9667, 0.9376], ["O", 0.176, 0.2365, 0.5464], ["Nd", 0.6933, 0.8244, 0.9158], ["O", 0.0552, 0.9215, 0.028], ["Nd", 0.9213, 0.5204, 0.9123], ["Nd", 0.6842, 0.3323, 0.1001], ["Nd", 0.5204, 0.8719, 0.2075], ["O", 0.3051, 0.5963, 0.1026], ["O", 0.0289, 0.0181, 0.7489], ["Nd", 0.2191, 0.6442, 0.7577], ["O", 0.3156, 0.1039, 0.9686], ["Nd", 0.9425, 0.8005, 0.133], ["Nd", 0.9081, 0.1196, 0.3792], ["O", 0.624, 0.4989, 0.297], ["Nd", 0.2655, 0.7434, 0.2604], ["O", 0.7407, 0.5011, 0.8088], ["O", 0.3299, 0.0948, 0.3066], ["Nd", 0.9995, 0.8416, 0.8461], ["O", 0.0206, 0.5553, 0.7448], ["O", 0.8557, 0.6706, 0.2719], ["O", 0.6108, 0.7335, 0.3126], ["O", 0.8593, 0.6996, 0.9824], ["Nd", 0.983, 0.3162, 0.1447], ["Nd", 0.7524, 0.0415, 0.1156], ["O", 0.9175, 0.4599, 0.5185], ["O", 0.5981, 0.9929, 0.5208], ["O", 0.6848, 0.7535, 0.5513], ["O", 0.3074, 0.9066, 0.7634], ["O", 0.065, 0.4005, 0.3072], ["Nd", 0.0647, 0.3859, 0.6428], ["O", 0.3921, 0.8665, 0.3769], ["Nd", 0.7706, 0.4035, 0.3865], ["Nd", 0.7788, 0.8257, 0.387], ["O", 0.5685, 0.9232, 0.7748], ["O", 0.0647, 0.1594, 0.2623], ["O", 0.5532, 0.2721, 0.2341], ["O", 0.1004, 0.4586, 0.0241], ["O", 0.8853, 0.967, 0.5041], ["O", 0.2287, 0.299, 0.769], ["O", 0.8763, 0.9673, 0.2564], ["O", 0.7341, 0.1424, 0.7499], ["Al", 0.2861, 0.6124, 0.4999], ["Nd", 0.3669, 0.3244, 0.6184], ["O", 0.4114, 0.129, 0.6643], ["Nd", 0.2131, 0.2642, 0.354], ["Al", 0.284, 0.9729, 0.3813], ["Nd", 0.1629, 0.0383, 0.1284], ["O", 0.327, 0.8996, 0.1283], ["Nd", 0.5461, 0.1341, 0.8185], ["O", 0.9255, 0.7231, 0.4885], ["O", 0.8179, 0.2126, 0.0225], ["O", 0.719, 0.8355, 0.1248], ["Nd", 0.0121, 0.5811, 0.3657], ["O", 0.5562, 0.008, 0.0125], ["O", 0.7349, 0.2345, 0.484], ["Nd", 0.3887, 0.9064, 0.9358], ["O", 0.504, 0.7449, 0.0239], ["O", 0.5358, 0.2796, 0.9649], ["O", 0.5348, 0.5137, 0.063], ["Nd", 0.4344, 0.4354, 0.2483], ["O", 0.5994, 0.042, 0.2559], ["O", 0.3915, 0.5758, 0.8756], ["Al", 0.4278, 0.6154, 0.0168], ["O", 0.3094, 0.2995, 0.1584], ["O", 0.819, 0.2482, 0.2541], ["Nd", 0.5556, 0.6265, 0.4695], ["O", 0.1597, 0.9116, 0.3158], ["O", 0.2487, 0.9799, 0.5281], ["Nd", 0.9219, 0.1433, 0.8687], ["O", 0.3662, 0.5824, 0.3744], ["O", 0.079, 0.1997, 0.0069], ["Nd", 0.2149, 0.0844, 0.7038], ["O", 0.6836, 0.4959, 0.5478]]}, "structure_after_r2scan": {"lattice_angstrom": [[11.316, 0.254, -0.023], [0.254, 11.71, 0.137], [-0.023, 0.137, 11.572]], "sites_fractional": [["O", 0.9282, 0.3029, 0.7539], ["Al", 0.1555, 0.5902, 0.0634], ["Nd", 0.8261, 0.6268, 0.6369], ["O", 0.1694, 0.691, 0.4396], ["Nd", 0.7464, 0.9591, 0.6519], ["Nd", 0.0714, 0.8553, 0.5231], ["O", 0.4037, 0.3136, 0.4186], ["O", 0.8259, 0.7963, 0.7599], ["Nd", 0.2287, 0.2969, 0.9636], ["O", 0.3893, 0.6894, 0.5889], ["Nd", 0.5613, 0.1602, 0.4141], ["Nd", 0.5512, 0.4562, 0.8571], ["Nd", 0.4449, 0.154, 0.1293], ["O", 0.0933, 0.6596, 0.1859], ["O", 0.5449, 0.3278, 0.7169], ["Nd", 0.441, 0.8936, 0.6066], ["O", 0.1176, 0.7793, 0.6947], ["Nd", 0.7471, 0.3271, 0.6653], ["Nd", 0.7012, 0.633, 0.1551], ["O", 0.8305, 0.4657, 0.1018], ["O", 0.2414, 0.502, 0.5935], ["O", 0.1138, 0.6683, 0.9368], ["O", 0.8355, 0.9648, 0.9472], ["O", 0.1752, 0.2399, 0.5415], ["Nd", 0.696, 0.8334, 0.9216], ["O", 0.0695, 0.9069, 0.0288], ["Nd", 0.9202, 0.5325, 0.9205], ["Nd", 0.6806, 0.3412, 0.1007], ["Nd", 0.52, 0.8787, 0.2087], ["O", 0.3101, 0.5989, 0.1071], ["O", 0.0288, 0.0177, 0.749], ["Nd", 0.2114, 0.6257, 0.7619], ["O", 0.3104, 0.103, 0.9813], ["Nd", 0.9384, 0.8056, 0.1342], ["Nd", 0.9094, 0.1125, 0.3734], ["O", 0.6294, 0.496, 0.294], ["Nd", 0.2647, 0.7429, 0.2604], ["O", 0.7414, 0.4972, 0.8109], ["O", 0.3235, 0.0901, 0.2947], ["Nd", 0.0068, 0.8452, 0.8474], ["O", 0.0176, 0.5501, 0.7455], ["O", 0.8568, 0.6747, 0.2755], ["O", 0.6097, 0.7331, 0.3091], ["O", 0.8461, 0.6972, 0.9955], ["Nd", 0.9776, 0.3132, 0.1433], ["Nd", 0.7486, 0.0473, 0.1147], ["O", 0.9212, 0.4683, 0.5196], ["O", 0.6015, 0.9911, 0.5151], ["O", 0.6765, 0.7546, 0.5547], ["O", 0.3133, 0.9251, 0.7631], ["O", 0.0429, 0.3954, 0.3125], ["Nd", 0.065, 0.3856, 0.6425], ["O", 0.3936, 0.8604, 0.3761], ["Nd", 0.7843, 0.4026, 0.3844], ["Nd", 0.7751, 0.8263, 0.3906], ["O", 0.5707, 0.927, 0.7764], ["O", 0.0657, 0.1571, 0.2605], ["O", 0.5547, 0.2749, 0.2333], ["O", 0.0994, 0.4542, 0.0293], ["O", 0.8876, 0.9632, 0.5045], ["O", 0.2299, 0.2985, 0.7674], ["O", 0.8763, 0.9659, 0.2544], ["O", 0.7337, 0.1369, 0.7479], ["Al", 0.2906, 0.6145, 0.5037], ["Nd", 0.3662, 0.3219, 0.613], ["O", 0.4167, 0.1316, 0.657], ["Nd", 0.209, 0.2622, 0.3477], ["Al", 0.2815, 0.97, 0.3777], ["Nd", 0.1629, 0.0329, 0.1276], ["O", 0.3275, 0.8881, 0.1278], ["Nd", 0.5459, 0.1379, 0.8161], ["O", 0.9246, 0.7231, 0.4929], ["O", 0.8078, 0.2143, 0.0182], ["O", 0.7182, 0.843, 0.1308], ["Nd", 0.0144, 0.5852, 0.3691], ["O", 0.5581, 0.0133, 0.0097], ["O", 0.7417, 0.2362, 0.4831], ["Nd", 0.3932, 0.9159, 0.9372], ["O", 0.5132, 0.7467, 0.0226], ["O", 0.5276, 0.2811, 0.9657], ["O", 0.5428, 0.5137, 0.0612], ["Nd", 0.4336, 0.4383, 0.2478], ["O", 0.5945, 0.0475, 0.2544], ["O", 0.391, 0.5842, 0.8753], ["Al", 0.4329, 0.6208, 0.0159], ["O", 0.305, 0.31, 0.1587], ["O", 0.8137, 0.2464, 0.2508], ["Nd", 0.5577, 0.6268, 0.4647], ["O", 0.1534, 0.9108, 0.3154], ["O", 0.2467, 0.9807, 0.5253], ["Nd", 0.9192, 0.1413, 0.8685], ["O", 0.3685, 0.5809, 0.3751], ["O", 0.0711, 0.195, 0.0051], ["Nd", 0.2122, 0.0883, 0.6922], ["O", 0.686, 0.4931, 0.5471]]}, "run_times": ["r²SCAN and HSE06 on the channel's crystal in our DFT code (4 atoms): 11 s on 16 vCPUs (Intel Xeon).", "melt, quench and vibrations of the glass with PET-MAD, 6 runs (95 atoms): 1,573 to 1,672 s each on 4 vCPUs (AMD EPYC).", "r²SCAN relaxation of the glass in our DFT code, 6 runs (95 atoms): 201 to 1,237 s each on 16 vCPUs (Intel Xeon).", "levels of the glass in our DFT code, once with HSE06 and twice with dielectric-dependent PBE0, 6 runs (95 atoms): 348 to 657 s each on 16 vCPUs (Intel Xeon).", "melt and quench of the insulator on the channel with PET-MAD, 10 runs (277 atoms): 1,190 to 2,598 s each on 16 vCPUs (AMD EPYC).", "r²SCAN relaxation of the stack in our DFT code, 10 runs (367 atoms): 561 to 1,844 s each on 16 vCPUs (Intel Xeon)."]}